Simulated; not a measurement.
{"formula": "YbOsB2", "space_group": "Pnma", "property": "relaxed structure and formation energy", "method": {"name": "r²SCAN", "program": "our DFT code", "known_error": "On alloys and other crystals with few anions or none in our tests, it missed measured formation enthalpies by 0.05 eV per atom and volumes by 1.5% on average."}, "notes": ["A learned potential took the relaxation's first steps, and DFT finished it. No distortion of lower symmetry was looked for, except any that an order of spins or orbitals brings, so the crystal may be unstable against one.", "The hull is built from a list of measured and predicted phases of these elements, in the same method. Most of those were relaxed by a learned potential and then loosely by DFT, which in a few left the potential's cell as it was.", "In our tests the cohesive energies of 22 transition metals missed by 0.4 eV per atom on average, and a compound carries its elements' errors in proportion.", "The formation energy is relative to fcc Yb, hcp Os and α-rhombohedral B.", "Our list of phases has no other structure of this formula, so none was compared.", "r²SCAN binds trivalent Yb too weakly, by about 0.6 eV for each Yb atom beyond its usual error, and divalent YbCl₂ by 0.4, in our tests against measurement. It also puts Yb's filled 4f levels too high, which narrows the gap of a compound of divalent Yb or closes it."], "caution": "Some of these results are doubtful; see the notes after them.", "structure": {"cell": {"a": 5.813, "b": 5.234, "c": 6.31}, "sites": [["Yb", "4c", 0.0107, 0.25, 0.1625], ["Os", "4c", 0.1804, 0.25, 0.6874], ["B", "8d", 0.1349, 0.5769, 0.4618]], "relaxed_in": "r²SCAN", "before_relaxation": {"source": "a calculated one from the Materials Project", "space_group": "Pnma", "cell": {"a": 5.879, "b": 5.253, "c": 6.297}, "sites": [["Yb", "4c", 0.0064, 0.25, 0.1512], ["Os", "4c", 0.1799, 0.25, 0.6915], ["B", "8d", 0.1277, 0.573, 0.4564]]}}, "values": {"formation_energy_eV_per_atom": -0.555, "energy_above_hull_meV_per_atom": 0, "cohesive_energy_eV_per_atom": 6.19, "band_gap_eV": 0.0, "states_at_fermi_level_per_eV_per_atom": 0.22, "unenhanced_sommerfeld_coefficient_mJ_per_K2_per_mol_of_atoms": 0.52, "density_g_per_cm3": 13.32, "volume_Å3_per_atom": 12.0, "magnetic_order": "antiferromagnetic", "kind_of_order_is_decided_in_this_method": false, "net_moment_μB_per_formula_unit": 0.0, "formation_energy_with_spin_orbit_eV_per_atom": -0.578, "band_gap_with_spin_orbit_eV": 0.0, "states_at_fermi_level_with_spin_orbit_per_eV_per_atom": 0.54, "dimensions_of_bonding": 3, "is_polar": false, "nearest_neighbours_Å": {"B–B": 1.81, "Os–B": 2.23, "Yb–B": 2.58}, "neighbours": {"Yb": "8 B at 2.58 to 2.88 Å, 6 Os at 2.93 to 3.18 Å and 4 Yb (2 at 3.11 and 2 at 3.33 Å)", "Os": "6 B (2 at 2.23, 2 at 2.24 and 2 at 2.25 Å), 6 Yb at 2.93 to 3.18 Å and 2 Os at 3.01 Å", "B": "2 B at 1.81 and 1.83 Å (116° apart), 3 Os (1 at 2.23, 1 at 2.24 and 1 at 2.25 Å) and 4 Yb at 2.58 to 2.88 Å"}, "lowest_mixture_of_other_formulas": [{"formula": "Yb2OsB6", "space_group": "Pbam", "share_of_atoms": 0.75, "formation_energy_eV_per_atom": -0.629, "structure_is_from": "the Materials Project"}, {"formula": "YbOs2", "space_group": "P6_3/mmc", "share_of_atoms": 0.25, "formation_energy_eV_per_atom": -0.218, "structure_is_from": "the Materials Project"}], "energy_above_that_mixture_meV_per_atom": -29}, "notes_on_the_results": {"notes": ["The values with spin–orbit coupling rest on a further run, with no atom moved and the spins started along c. All the others leave it out. In our tests on six compounds, our DFT code and VASP differed by 0.01 eV per atom on average in the coupling's effect on the formation energy. The coupling's change in the states at the Fermi level is so large that it may come from a sharp peak in the density of states, and is then unreliable.", "The states at the Fermi level are averaged over about 0.1 eV. Its bands overlap so little that this average may be what gives it most of them, so they and the Sommerfeld coefficient are only rough.", "The relaxed crystal is itself among the listed phases, one from the Materials Project, and the Materials Project or the COD lists a sample in its space group.", "The magnetic order is undecided, since the lowest states are too close to rank with confidence. Only some starts reach its moments, and DFT often gives such a metal moments that the real one lacks, so this one's may not be real.", "Any gap is under 0.05 eV, as the valence and conduction bands touch or nearly do. They are at most 0.01 eV apart.", "With spin–orbit coupling it has no gap, as the valence and conduction bands touch.", "Spin–orbit coupling takes its largest spin moment from 0.21 to 0.13 μB."]}, "run_times": {"relaxation_and_ground_state": ["Our DFT code, r²SCAN single point, 5 runs (16 atoms): from 22 s (160 k-points, light settings) to 1.7 min (48 k-points, spin-polarised) on 4 vCPUs (AMD EPYC), summing to 3.4 min.", "Our DFT code, r²SCAN single point, 17 runs: from 18 s (16 atoms, 490 k-points) to 17 min (32 atoms, 90 k-points, spin-polarised, light settings) on 16 vCPUs (AMD EPYC), summing to 51 min.", "Our DFT code, r²SCAN relaxation (16 atoms, 200 k-points, 8 steps): 74 s on 16 vCPUs (AMD EPYC).", "Our DFT code, r²SCAN single point with band energies, 5 runs (16 atoms, 490 k-points, spin-polarised): from 6.3 min (bands at 15 k-points) to 8.3 min (bands at 331 k-points) on 16 vCPUs (AMD EPYC), summing to 36 min.", "Our DFT code, r²SCAN single point with density of states (16 atoms, 108 k-points, 864-point k-mesh for the density of states, spin-polarised): 92 s on 16 vCPUs (AMD EPYC).", "Our DFT code, r²SCAN+SOC single point with density of states (16 atoms, 108 k-points, 864-point k-mesh for the density of states): 12 min on 16 vCPUs (AMD EPYC).", "Our DFT code, r²SCAN+SOC single point with band energies (16 atoms, 108 k-points, bands at 16 k-points): 6.0 min on 16 vCPUs (AMD EPYC).", "Together these used 29 vCPU-hours."]}}